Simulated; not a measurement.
{"formula": "AcCoSn2", "space_group": "Cmcm", "property": "orbital make-up of the electronic states", "method": {"name": "r²SCAN, with Löwdin's projections of the states", "program": "our DFT code", "known_error": "In our tests on 61 crystals, our DFT code and VASP agreed within 0.05 eV on a centre and 1 point on a share nine times in ten, but another choice of orbitals often changes a share by 10 to 60% of itself, and typically moves a centre by 0.1 eV, or by 0.3 for an early metal's d and 0.7 for a metal's p."}, "notes": ["Our DFT code projects the states on free atoms' orbitals, made orthogonal by Löwdin's method, and our own script averages over energy, so counts and shares are approximate.", "A shell's centre is the mean energy of the middle 80% of its filled states, over all its element's atoms, and its marks are the means around their 10% and 90% points. Its count includes its share of the bonds, so a formally empty shell has one too.", "Energies are from the Fermi level, and states are counted down to −12 eV, or −17 for Ac 6d, Sn 5s and Sn 5p. A shell may have gaps between its marks, so its centre is a mean and needn't be a level. Weight in a distant band can pull a mark far out, and the centre too.", "Densities of states are of both spins, and are converged to about 5%, except beside narrow peaks and in dips. Those at the Fermi level are averaged over about 0.1 eV, so beside a steep edge they take in its tail.", "The rest of the states lies in shells that aren't named, such as most elements' outer s, or in no orbital, as between the atoms. Most metals' empty p shells aren't projected on, so their neighbours' counts and shares take in part of that weight.", "The d shell of Ac is wide enough to take in part of the neighbours' states, so its weight in the filled states and at the Fermi level can be too high.", "The f shell of Ac is empty in the free atom, so its count is mixed in from other states, and its weight in the filled states and at the Fermi level depends much on the projection.", "These states are calculated without spin–orbit coupling, which would split Sn 5p.", "The remaining notes are on the crystal's structure and ground state.", "r²SCAN puts the magnetic metals Cr, Fe and Co too low in energy beside many of their compounds, so one that has been made can seem unstable, most of all where that element is among its competing phases."], "caution": "The crystal's structure or ground state is in some doubt; see the notes after the results.", "values": {"filled_shells": {"Ac 6d": {"electrons_per_atom": 2.3, "centre_eV": -2.66, "lower_mark_eV": -7.9, "upper_mark_eV": -0.5}, "Ac 5f": {"electrons_per_atom": 0.4, "centre_eV": -3.0, "lower_mark_eV": -7.7, "upper_mark_eV": -0.5}, "Co 3d": {"electrons_per_atom": 7.9, "centre_eV": -1.84, "lower_mark_eV": -3.2, "upper_mark_eV": -0.7}, "Sn 5s": {"electrons_per_atom": 1.3, "centre_eV": -7.66, "lower_mark_eV": -9.5, "upper_mark_eV": -3.8}, "Sn 5p": {"electrons_per_atom": 2.8, "centre_eV": -2.82, "lower_mark_eV": -7.2, "upper_mark_eV": -0.9}}, "states_at_the_fermi_level_per_eV_per_atom": 0.31, "mean_states_per_eV_per_atom_in_ranges_from_the_fermi_level": {"−1.5 to 0 eV": 0.95, "−0.3 to 0 eV": 0.45, "0 to 0.3 eV": 0.33, "0 to 1.5 eV": 0.45}, "shares_at_the_fermi_level_percent": {"Co 3d": 49, "Ac 6d": 21, "Sn 5p": 18, "Ac 5f": 4, "Sn 5s": 3, "the rest": 5}, "states_at_the_fermi_level_per_eV_per_atom_of_its_element": {"Ac 6d": 0.25, "Ac 5f": 0.054, "Co 3d": 0.6, "Sn 5s": 0.019, "Sn 5p": 0.11}}, "structure": {"cell": {"a": 4.659, "b": 18.937, "c": 4.606}, "sites": [["Ac", "4c", 0, 0.111, 0.25], ["Co", "4c", 0, 0.3199, 0.25], ["Sn", "4c", 0, 0.4542, 0.25], ["Sn", "4c", 0, 0.75, 0.25]], "relaxed_in": "r²SCAN", "starting_structure": "a calculated one, made by putting other elements into a structure from the Materials Project or the Crystallography Open Database and relaxing it with the learned potential PET-OMat"}, "ground_state": {"method": "r²SCAN", "program": "our DFT code", "energy_above_hull_meV_per_atom": 8, "magnetic_order": "antiferromagnetic"}, "notes_on_the_results": {"notes": ["Within 1.5 eV of the Fermi level the density of states, per eV and atom and averaged over about 0.1 eV, is highest (1.46) at −1.10 eV. Within 1.5 eV of the Fermi level it is lowest (0.27) at +0.05 eV.", "The remaining notes are on the crystal's structure and ground state.", "Only some starts reach its moments, and DFT often gives such a metal moments that the real one lacks, so this one's may not be real.", "In its magnetic order, a distortion strains the crystal by up to 0.2% and shifts atoms by up to 0.01 Å, which is averaged out in the structure that is given."]}, "run_times": {"this_property": ["Our DFT code, r²SCAN single point with density of states (16 atoms, 144 k-points, 700-point k-mesh for the density of states, spin-polarised): 8.9 min on 16 vCPUs (Intel Xeon)."]}}